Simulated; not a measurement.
{"series": "Ions by the loss of OEt from GaHₙ(OEt), in the gas", "what_changes": "the number of H ligands, n", "about": "These values are gathered from the members' own records, and the series may have further members that aren't given here. A pair of members is compared in the methods that have both. The methods disagree on it if two put it in opposite orders, each by more than any stated margin, and it's otherwise too close to tell if one is within that margin. Signs are counted likewise. A percentage is null where the mean size is within the margin. Agreement between methods doesn't show that they're right.", "quantities": [{"quantity": "the threshold at 0 K of dissociative attachment, with the electron on what is lost, in eV", "methods_and_checks": ["A threshold is the least energy that an electron has to bring for the parts at rest, with no barrier or resonance calculated, and a negative one means that the step gives out energy. Single points in PySCF, in a triple-zeta basis with diffuse functions (quadruple zeta for CCSD(T)), on ωB97X-D3(BJ) structures, with a shared spin–orbit shift and, unless the value is vertical, zero-point energy. A member may never have been made. Each ion has the lowest form that any start reached. Other isomers weren't searched for, and may lie lower. Thresholds of attachment aren't checked against measurements."], "members": [{"member": "e⁻ + Ga(OEt) → Ga + OEt⁻", "ωB97M-V": 2.44, "PBE0-D3(BJ)": 2.41, "r²SCAN-D4": 2.42, "B2GP-PLYP-D3(BJ)": 2.54, "CCSD(T)": 2.48}, {"member": "e⁻ + GaH(OEt) → GaH + OEt⁻", "ωB97M-V": 0.64, "PBE0-D3(BJ)": 0.78, "r²SCAN-D4": 0.89, "B2GP-PLYP-D3(BJ)": 0.81, "CCSD(T)": 0.7}, {"member": "e⁻ + GaH2(OEt) → GaH2 + OEt⁻", "ωB97M-V": 2.38, "PBE0-D3(BJ)": 2.32, "r²SCAN-D4": 2.28, "B2GP-PLYP-D3(BJ)": 2.48, "CCSD(T)": 2.48}], "agreement": {"margin": 0.05, "all methods": {"on_each_member's_sign": {"agree": 3, "disagree": 0}, "on_each_pair's_order": {"agree": 2, "disagree": 0, "too_close_to_tell": 1}}, "PBE0-D3(BJ) against ωB97M-V": {"on_each_member's_sign": {"agree": 3, "disagree": 0}, "on_each_pair's_order": {"agree": 3, "disagree": 0}, "mean_difference": 0.0167, "mean_absolute_difference_as_percent_of_the_mean_size": 4.2, "mean_absolute_difference_in_changes_between_members_as_percent_of_their_mean_size": 11.1}, "r²SCAN-D4 against ωB97M-V": {"on_each_member's_sign": {"agree": 3, "disagree": 0}, "on_each_pair's_order": {"agree": 3, "disagree": 0}, "mean_difference": 0.0433, "mean_absolute_difference_as_percent_of_the_mean_size": 6.8, "mean_absolute_difference_in_changes_between_members_as_percent_of_their_mean_size": 19.4}, "B2GP-PLYP-D3(BJ) against ωB97M-V": {"on_each_member's_sign": {"agree": 3, "disagree": 0}, "on_each_pair's_order": {"agree": 3, "disagree": 0}, "mean_difference": 0.123, "mean_absolute_difference_as_percent_of_the_mean_size": 6.8, "mean_absolute_difference_in_changes_between_members_as_percent_of_their_mean_size": 3.9}, "CCSD(T) against ωB97M-V": {"on_each_member's_sign": {"agree": 3, "disagree": 0}, "on_each_pair's_order": {"agree": 2, "disagree": 0, "too_close_to_tell": 1}, "mean_difference": 0.0667, "mean_absolute_difference_as_percent_of_the_mean_size": 3.7, "mean_absolute_difference_in_changes_between_members_as_percent_of_their_mean_size": 3.3}}}, {"quantity": "the threshold at 0 K of dissociative ionisation, in eV", "methods_and_checks": ["A threshold is the least energy that an electron has to bring for the parts at rest, with no barrier or resonance calculated, and a negative one means that the step gives out energy. Single points in PySCF, in a triple-zeta basis with diffuse functions (quadruple zeta for CCSD(T)), on ωB97X-D3(BJ) structures, with a shared spin–orbit shift and, unless the value is vertical, zero-point energy. A member may never have been made. Each ion has the lowest form that any start reached. Other isomers weren't searched for, and may lie lower. The check that follows covers only the members that are marked as within it. On 16 measured thresholds of dissociative ionisation (of halomethanes, three hydrides and three carbonyls), ωB97M-V is off by a mean of 0.25 eV (2.1%), which passes the limit of 3% that was set beforehand, as do its trends."], "members": [{"member": "e⁻ + Ga(OEt) → Ga⁺ + OEt + 2 e⁻", "note": "OEt keeps 1 imaginary mode, of up to 64i cm⁻¹, which pushing the atoms that way didn't remove.", "ωB97M-V": 9.9, "PBE0-D3(BJ)": 9.91, "r²SCAN-D4": 10.08, "B2GP-PLYP-D3(BJ)": 10.09, "CCSD(T)": 10.11}, {"member": "e⁻ + GaH(OEt) → GaH⁺ + OEt + 2 e⁻", "note": "OEt keeps 1 imaginary mode, of up to 64i cm⁻¹, which pushing the atoms that way didn't remove.", "ωB97M-V": 10.64, "PBE0-D3(BJ)": 10.6, "r²SCAN-D4": 10.73, "B2GP-PLYP-D3(BJ)": 10.77, "CCSD(T)": 10.85}, {"member": "e⁻ + GaH2(OEt) → GaH2⁺ + OEt + 2 e⁻", "note": "OEt keeps 1 imaginary mode, of up to 64i cm⁻¹, which pushing the atoms that way didn't remove.", "ωB97M-V": 10.89, "PBE0-D3(BJ)": 10.82, "r²SCAN-D4": 10.94, "B2GP-PLYP-D3(BJ)": 11.04, "CCSD(T)": 11.14}], "agreement": {"margin": 0.05, "all methods": {"on_each_member's_sign": {"agree": 3, "disagree": 0}, "on_each_pair's_order": {"agree": 3, "disagree": 0}}, "PBE0-D3(BJ) against ωB97M-V": {"on_each_member's_sign": {"agree": 3, "disagree": 0}, "on_each_pair's_order": {"agree": 3, "disagree": 0}, "mean_difference": -0.0333, "mean_absolute_difference_as_percent_of_the_mean_size": 0.4, "mean_absolute_difference_in_changes_between_members_as_percent_of_their_mean_size": 8.1}, "r²SCAN-D4 against ωB97M-V": {"on_each_member's_sign": {"agree": 3, "disagree": 0}, "on_each_pair's_order": {"agree": 3, "disagree": 0}, "mean_difference": 0.107, "mean_absolute_difference_as_percent_of_the_mean_size": 1.0, "mean_absolute_difference_in_changes_between_members_as_percent_of_their_mean_size": 13.1}, "B2GP-PLYP-D3(BJ) against ωB97M-V": {"on_each_member's_sign": {"agree": 3, "disagree": 0}, "on_each_pair's_order": {"agree": 3, "disagree": 0}, "mean_difference": 0.157, "mean_absolute_difference_as_percent_of_the_mean_size": 1.5, "mean_absolute_difference_in_changes_between_members_as_percent_of_their_mean_size": 6.1}, "CCSD(T) against ωB97M-V": {"on_each_member's_sign": {"agree": 3, "disagree": 0}, "on_each_pair's_order": {"agree": 3, "disagree": 0}, "mean_difference": 0.223, "mean_absolute_difference_as_percent_of_the_mean_size": 2.1, "mean_absolute_difference_in_changes_between_members_as_percent_of_their_mean_size": 4.0}}}, {"quantity": "the threshold at 0 K of dissociative attachment, with the electron on what remains, in eV", "methods_and_checks": ["A threshold is the least energy that an electron has to bring for the parts at rest, with no barrier or resonance calculated, and a negative one means that the step gives out energy. Single points in PySCF, in a triple-zeta basis with diffuse functions (quadruple zeta for CCSD(T)), on ωB97X-D3(BJ) structures, with a shared spin–orbit shift and, unless the value is vertical, zero-point energy. A member may never have been made. Each ion has the lowest form that any start reached. Other isomers weren't searched for, and may lie lower. Thresholds of attachment aren't checked against measurements."], "members": [{"member": "e⁻ + Ga(OEt) → Ga⁻ + OEt", "note": "One determinant may give only part of the spin–orbit lowering of the free Ga⁻, so thresholds that produce it may be too high. OEt keeps 1 imaginary mode, of up to 64i cm⁻¹, which pushing the atoms that way didn't remove.", "ωB97M-V": 3.81, "PBE0-D3(BJ)": 3.54, "r²SCAN-D4": 3.5, "B2GP-PLYP-D3(BJ)": 3.97, "CCSD(T)": 3.88}, {"member": "e⁻ + GaH(OEt) → GaH⁻ + OEt", "note": "OEt keeps 1 imaginary mode, of up to 64i cm⁻¹, which pushing the atoms that way didn't remove.", "ωB97M-V": 2.14, "PBE0-D3(BJ)": 2.03, "r²SCAN-D4": 2.08, "B2GP-PLYP-D3(BJ)": 2.35, "CCSD(T)": 2.24}, {"member": "e⁻ + GaH2(OEt) → GaH2⁻ + OEt", "note": "OEt keeps 1 imaginary mode, of up to 64i cm⁻¹, which pushing the atoms that way didn't remove.", "ωB97M-V": 2.75, "PBE0-D3(BJ)": 2.66, "r²SCAN-D4": 2.68, "B2GP-PLYP-D3(BJ)": 3.01, "CCSD(T)": 2.94}], "agreement": {"margin": 0.05, "all methods": {"on_each_member's_sign": {"agree": 3, "disagree": 0}, "on_each_pair's_order": {"agree": 3, "disagree": 0}}, "PBE0-D3(BJ) against ωB97M-V": {"on_each_member's_sign": {"agree": 3, "disagree": 0}, "on_each_pair's_order": {"agree": 3, "disagree": 0}, "mean_difference": -0.157, "mean_absolute_difference_as_percent_of_the_mean_size": 5.4, "mean_absolute_difference_in_changes_between_members_as_percent_of_their_mean_size": 10.8}, "r²SCAN-D4 against ωB97M-V": {"on_each_member's_sign": {"agree": 3, "disagree": 0}, "on_each_pair's_order": {"agree": 3, "disagree": 0}, "mean_difference": -0.147, "mean_absolute_difference_as_percent_of_the_mean_size": 5.1, "mean_absolute_difference_in_changes_between_members_as_percent_of_their_mean_size": 15.0}, "B2GP-PLYP-D3(BJ) against ωB97M-V": {"on_each_member's_sign": {"agree": 3, "disagree": 0}, "on_each_pair's_order": {"agree": 3, "disagree": 0}, "mean_difference": 0.21, "mean_absolute_difference_as_percent_of_the_mean_size": 7.2, "mean_absolute_difference_in_changes_between_members_as_percent_of_their_mean_size": 6.0}, "CCSD(T) against ωB97M-V": {"on_each_member's_sign": {"agree": 3, "disagree": 0}, "on_each_pair's_order": {"agree": 3, "disagree": 0}, "mean_difference": 0.12, "mean_absolute_difference_as_percent_of_the_mean_size": 4.1, "mean_absolute_difference_in_changes_between_members_as_percent_of_their_mean_size": 7.2}}}]}